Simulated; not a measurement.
{"formula": "Ba3CeSn2O9", "space_group": "P-3m1", "property": "spin–orbit splittings at the band edges", "method": {"name": "r²SCAN with spin–orbit coupling", "program": "dft", "known_error": "In our tests on 11 semiconductors with no atom heavier than tellurium, r²SCAN's split-off energies were typically 5% under the measured ones (in Carrier and Wei, arXiv:cond-mat/0403409), while its gaps are usually too narrow, and its spin splittings have had only one test against measurement (Sakano et al., arXiv:1205.3005)."}, "notes": ["The bands, and so the gap, were made self-consistent with spin–orbit coupling, with no atom moved.", "The crystal has an inversion, which with time reversal keeps every level twofold, so no band's spins are split.", "The remaining notes are on the crystal's structure and ground state.", "The gap in r²SCAN is typically 20 to 30% too narrow, by our tests."], "values": {"r²SCAN_gap_without_the_coupling_eV": 2.59, "r²SCAN_gap_with_the_coupling_eV": 2.53, "valence_top_at": "A", "conduction_bottom_at": "L", "valence_spin_splitting_meV": 0, "valence_spin_splitting_coefficient_α_eV_Å": 0, "conduction_spin_splitting_meV": 0, "conduction_spin_splitting_coefficient_α_eV_Å": 0}, "structure": {"cell": {"a": 5.977, "c": 7.363}, "sites": [["Ba", "1a", 0, 0, 0], ["Ba", "2d", "1/3", "2/3", 0.3253], ["Ce", "1b", 0, 0, 0.5], ["Sn", "2d", "1/3", "2/3", 0.8406], ["O", "3e", 0.5, 0, 0], ["O", "6i", 0.1724, 0.8276, 0.6777]], "relaxed_in": "r²SCAN", "starting_structure": "a calculated one from the Alexandria database"}, "ground_state": {"method": "r²SCAN", "program": "dft", "energy_above_hull_meV_per_atom": 1, "magnetic_order": "none"}, "notes_on_the_results": {"notes": ["Without the coupling, the valence edge at A has three levels within 1.4 meV. With it, the second pair of levels there lies under 1 meV lower than the first, and the third 18 meV lower. The closest fit to one threefold level has a split-off energy of 18 meV. That doesn't count as a value, since unrelated levels can fit so small an energy by chance.", "Without the coupling, the conduction edge isn't a threefold level that lies clear of the other bands, so it gets no split-off energy."]}, "run_times": {"this_property": ["r²SCAN+SOC single point with band energies (15 atoms, 48 k-points, with a search for the band edges over many further k-points): 8 s on 16 vCPUs (AMD EPYC)."]}}